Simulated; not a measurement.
{"formula": "La2Cu2In", "space_group": "P4/mbm", "property": "phonon-limited electrical resistivity", "method": {"name": "Harmonic phonons and their coupling to the electrons by linear response in r²SCAN, without spin–orbit coupling, and then the Boltzmann equation, whose result our own script scales to the converged plasma energy", "program": "dft", "known_error": "In our tests it gave 0.35 to 1.6 times the measured resistivities of 37 compounds, and typically 0.85 times."}, "notes": ["The mesh of phonons stands for a supercell 11 Å wide. The electrons' smearing of 0.4 eV, with which the phonons were calculated, can hide a weak charge-density wave. For the sums over the Fermi surface, the phonons and their coupling were interpolated onto a much denser mesh.", "The resistivity that is given without an axis is the inverse of the conductivity's mean over directions, the mean free path is a mean too, and the plasma energy a root mean square.", "Spin fluctuations are left out, and if they are strong here they would add to the resistivity.", "In our tests on 20 superconductors, λ in r²SCAN was typically 1.5 times the value inferred from experiment."], "caution": "Some of these results are doubtful; see the notes after them.", "values": {"resistivity_300K_microohm_cm": 78, "resistivity_by_axis_300K_microohm_cm": {"a": 86, "c": 65}, "resistivity_rise_300K_percent_per_K": 0.34, "resistivity_77K_microohm_cm": 17, "resistivity_of_8nm_wire_along_best_of_three_axes_300K_microohm_cm": 75, "current_weighted_mean_free_path_300K_nm": 2.5, "drude_lifetime_300K_fs": 5.6, "electronic_thermal_conductivity_by_wiedemann_franz_300K_W_per_m_K": 9.4, "plasma_energy_eV": 3.4, "plasma_energy_by_axis_eV": {"a": 3.0, "c": 4.0}, "root_mean_square_fermi_speed_1e6_m_per_s": 0.39, "states_of_both_spins_at_fermi_level_per_eV_per_atom": 0.69, "electron_phonon_coupling_lambda": 0.69, "transport_electron_phonon_coupling": 0.76, "phonon_energy_below_which_half_of_the_transport_coupling_lies_meV": 7.6, "phonon_energy_below_which_half_of_the_resistivity_at_77K_lies_meV": 6.9}, "structure": {"cell": {"a": 7.837, "c": 3.953}, "sites": [["La", "4g", 0.1787, 0.6787, 0], ["Cu", "4h", 0.3847, 0.8847, 0.5], ["In", "2b", 0, 0, 0.5]], "relaxed_in": "r²SCAN", "starting_structure": "a measured one from the Crystallography Open Database"}, "ground_state": {"method": "r²SCAN", "program": "dft", "energy_above_hull_meV_per_atom": 7, "magnetic_order": "none"}, "notes_on_the_results": {"notes": ["In μΩ cm, the resistivity is 1207 times the transport coupling, λ_tr, over the square of the plasma energy in eV, times 0.99 for how fully 300 K excites the phonons, and times 0.96 for the rest: the current favours the states that scatter least, and the bands change within kT of the Fermi level. The rise with temperature and the value at 77 K are by Ziman's formula, which at 77 K lay 10 to 80% above the full Boltzmann equation in our tests.", "The mean free path is so short that a real crystal's resistivity would begin to saturate, below the value given. The wire is a square one along c, the best of three directions at right angles, whose walls scatter every electron diffusely. Wires in other directions may differ: in our two tests on cubic metals, they gave up to 7% more in NiAl, and about twice as much in ReO₃.", "The mean free path isn't scaled to the converged plasma energy, and its convergence with the mesh for the Fermi surface wasn't checked. With an eighth of the points on the mesh for the Fermi surface, the resistivity comes out within 1%, and the wire's differs by 1%. The full mesh's density of states is within 3% of the converged one. The phonons' own mesh wasn't refined. At q = (0.5, 0, 0), q = (0.5, 0, 0.5), q = (0.5, 0.5, 0) and q = (0.5, 0.5, 0.5) in the reciprocal axes of the cell that is given, where a distortion would double the primitive cell, the phonons are merely interpolated, so an instability there could be missed."]}, "run_times": {"this_property": ["r²SCAN single point, 2 runs (10 atoms): 5 s (32 k-points) and 28 s (400 k-points) on 4 vCPUs.", "r²SCAN relaxation (10 atoms, 160 k-points, 2 steps): 4 s on 16 vCPUs (AMD EPYC).", "r²SCAN DFPT electron–phonon coupling with its ground state, Boltzmann resistivity and Eliashberg equations (10 atoms, 108 k-points, 4-point q-mesh, 2,048-point fine k- and q-mesh): 73 min on 60 vCPUs (Intel Xeon).", "Together these used 73 vCPU-hours."]}}